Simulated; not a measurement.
{"subject": "Diffusion of one Mg adatom on Ta(110)", "series": ["Adatoms on Ta(110), in which the adatom changes", "Mg adatoms on metals' bcc (110) faces, in which the substrate's metal changes"], "substrate": "The cell has Ta₆₄ and one adatom, in 11.41 × 11.41 Å at 109°, and is 22.5 Å high. It was cut from the bcc crystal (a = 3.294 Å in r²SCAN+rVV10), with close-packed rows along x, and its lowest 32 atoms are held. The clean slab was relaxed in each semilocal method, also from one random shake, which found nothing lower by over 0.02 eV. No other reconstruction was tried, whatever the real face does.", "method": {"r²SCAN+rVV10": "Plane-wave PAW in the DFT code, with a cutoff of 450 eV (the middle of a smooth one), 3 × 3 k-points centred on Γ, Gaussian smearing of 0.15 eV extrapolated to zero, and a dipole correction. Sites and saddles were run without spin, unless a test of each found a lower magnetic state. Each site and saddle is converged to 0.03 eV/Å on DFT's own forces, and each saddle's DFT curvature along its path is negative or nearly zero, unless a doubt says otherwise. Forces had an SCF tolerance of 1e-6 eV an atom, which is looser than the default. Each energy had the default, and the program's search for lower electronic states.", "PBEsol": "Converged in the same way at its own lattice constant (-0.4%), with a cutoff of 420 eV. Its points began at r²SCAN+rVV10's, and it had no search of its own for other sites or paths.", "RPBE": "Converged in the same way at its own lattice constant (+1.4%), with a cutoff of 420 eV. Its points began at r²SCAN+rVV10's, and it had no search of its own for other sites or paths.", "search": "The learned potential PET-MAD-S v1.6.0 and then PET-OMAD-S v1.0.0, corrected to this case's 18 r²SCAN+rVV10 points, proposed the structures. From 6 unlike places it found 1 site and traced 2 paths between sites, and 4 exchanges with one surface atom, of which DFT followed the lowest if it came within about 0.6 eV of the hops. Every energy here is DFT's, but which sites a saddle joins, and the stability of each point in other directions, rest on that corrected potential. An exchange that DFT didn't follow can still end far below the adatom's lowest site.", "left_out": "The energies have no zero-point or thermal part, and no spin–orbit coupling. The cell is neutral, and the surface has no defects but those named."}, "known_errors": ["Against 87 measured barriers on flat faces, mostly of metals, r²SCAN+rVV10's median error is 26% (0.08 eV), more often too high than too low, which misses our mark of 20%. Between cases that share an adatom or a substrate and differ by over 0.1 eV, it has the right order in 169 of 186 pairs, with a mean error of 47% of the mean difference. The measurements have errors too, and those of different laboratories sometimes differ severalfold. On the 67 that all three have, the median errors are 25% in r²SCAN+rVV10, 26% in PBEsol and 19% in RPBE.", "Against 26 measured adsorption energies of metal atoms, nearly all on metals, r²SCAN+rVV10's median error is 26% (0.53 eV; always guessing the measured median gives 15%), and it binds too strongly in 21. That misses our mark of 10%.", "A harder search from other starts, begun on another potential, was made for 24 random cases of this sort. It changed none of 31 barriers by over 0.03 eV, and 2 more had a value in only one of the searches. Rearranged structures are only met by chance, and it met one over 0.1 eV below the usual search's lowest in 1 of those cases. In one its lowest site was 1.6 eV (20%) higher.", "In 15 random cases on flat metals, two more layers with a finer k-mesh and more vacuum changed barriers by a mean of 0.01 eV (2% of their mean size) and at most 0.03 eV, and adsorption energies by a mean of 0.04 eV (1% or less of their mean size) and at most 0.14 eV. In 1 case the larger cell gave no barrier. In one more the two cells' lowest sites were unlike structures, 2.8 eV apart.", "In 11 random cases on flat metals, a wider cell changed barriers by a mean of 0.01 eV (3% of their mean size) and at most 0.07 eV, and adsorption energies by a mean of 0.04 eV (1% of their mean size) and at most 0.11 eV. In one more the two cells' lowest sites were unlike structures, 1.1 eV apart."], "meanings": "An adsorption energy is from the clean slab and the free atom, and is negative where the atom binds. A barrier for hopping is the highest saddle on the lowest route that was found from the adatom's lowest site to a copy of it, less that site's energy. A structure counts as rearranged, and not as a site, if an atom of the slab has left its place, or if the adatom lies over 2 Å below where it would touch the slab from above (by covalent radii).", "energies_eV": {"barrier for hopping, in the easiest direction": {"r²SCAN+rVV10": 0.091, "PBEsol": 0.116, "RPBE": 0.102}, "adsorption energy": {"r²SCAN+rVV10": -2.382, "PBEsol": -2.177, "RPBE": -1.735}}, "agreement_between_methods": ["The barrier for hopping spans 0.025 eV among these 3 methods, or 24% of their mean size.", "The adsorption energy spans 0.647 eV among these 3 methods, or 31% of their mean size.", "They agree on the sign of each energy that more than one of them gives."], "rates_per_second": {"about": "At 25, 100, 250 and 400 °C, for crossing one copy of that saddle from the site that its barrier counts from, by transition-state theory with no tunnelling or recrossing. Every method takes r²SCAN+rVV10's prefactors, which treat the adatom alone, on a held slab, as a quantum harmonic oscillator. The prefactors haven't been checked against measurements, and an error of 0.1 eV in a barrier changes a rate 49-fold at 25 °C and 5.6-fold at 400 °C.", "hopping, in the easiest direction": {"prefactor": "1.6e12, 1.6e12, 1.6e12, 1.6e12 (from vibrations of 1.4, 3.5 and 7.1 THz at the site, and 3.0 and 7.4 THz across the saddle)", "note": "The barrier is under 3 kT from 100 °C in r²SCAN+rVV10, and from 250 °C in PBEsol and RPBE. The motion is then no longer by separate hops, and the rate is only a scale.", "r²SCAN+rVV10": "4.5e10, 9.2e10, 2.1e11, 3.2e11", "PBEsol": "1.7e10, 4.2e10, 1.2e11, 2.1e11", "RPBE": "2.9e10, 6.5e10, 1.6e11, 2.7e11", "fastest_over_slowest": "2.6, 2.2, 1.7, 1.5"}}, "routes_in_r²SCAN+rVV10": {"barrier for hopping, in the easiest direction": "Routes of this height span the whole plane. On the corrected potential one of them has 1 move, of 2.9 Å, and advances by (-2.9, 0.0) Å."}, "sites_and_saddles_in_r²SCAN+rVV10": {"lowest site": {"place": "a long bridge (the lattice's own site)", "nearest_neighbours_A": "2 Ta at 2.88, 1 Ta at 3.23, 1 Ta at 3.27", "height_over_the_clean_slab's_outermost_atom_A": 2.32, "most_displaced_atom_of_the_slab": "Ta, by 0.05 Å", "adatom's_Bader_charge_e": 1.03, "adatom's_Hirshfeld_moment_muB": 0.0, "change_in_the_work_function_eV": -0.71, "atoms_around_the_adatom_A": "Mg 0.00 0.00 0.00; Ta -0.95 -1.39 -2.34; Ta 1.00 1.36 -2.34; Ta -1.86 1.32 -2.29; Ta 1.90 -1.35 -2.29; Ta 0.02 -0.02 -4.55"}, "saddle of the hop": {"energy_over_the_lowest_site_eV": 0.091, "place": "a short bridge", "nearest_neighbours_A": "2 Ta at 2.84", "height_over_the_clean_slab's_outermost_atom_A": 2.38, "most_displaced_atom_of_the_slab": "Ta, by 0.09 Å", "adatom's_Bader_charge_e": 0.98, "adatom's_Hirshfeld_moment_muB": 0.0, "change_in_the_work_function_eV": -0.76, "adatom's_rough_share_of_the_motion_along_the_path": 0.99, "atoms_around_the_adatom_A": "Mg 0.00 0.00 0.00; Ta 1.47 -0.03 -2.43; Ta -1.48 0.04 -2.43; Ta -0.45 -2.64 -2.31; Ta 0.45 2.64 -2.31; Ta 2.39 -2.72 -2.34; Ta -2.39 2.73 -2.34"}}, "clean_surface": {"work_function_eV": {"r²SCAN+rVV10": 4.99, "PBEsol": 4.88, "RPBE": 4.65}, "top_layer's_d_band_centre_from_the_Fermi_level_eV": {"r²SCAN+rVV10": {"Ta": 1.23}}}, "free_atom": {"moment_muB": {"r²SCAN+rVV10": 0.0, "PBEsol": 0.0, "RPBE": 0.0}}, "run_times": ["r²SCAN+rVV10 relaxation of a bulk metal in the DFT code (1 atoms): 12 s on 8 vCPUs (AMD EPYC).", "r²SCAN+rVV10 relaxation of a clean slab (64 atoms): 846 s on 16 vCPUs (AMD EPYC).", "search for sites and paths on the learned potential PET-MAD-S v1.6.0 (65 atoms): 159 s on 8 vCPUs (AMD EPYC).", "r²SCAN+rVV10 single points that steer the search in the DFT code, 3 runs (65 atoms): 92 to 351 s each on 16 vCPUs (AMD EPYC).", "search for sites and paths on the learned potential PET-OMAD-S v1.0.0, corrected to the DFT points so far, 3 runs (65 atoms): 125 to 286 s each on 8 vCPUs (AMD EPYC).", "r²SCAN+rVV10 points that settle a minimum, and its search for lower states, in the DFT code (65 atoms): 1,185 s on 16 vCPUs (AMD EPYC).", "r²SCAN+rVV10 points that settle a saddle, and its search for lower states, in the DFT code, 2 runs (65 atoms): 889 to 1,990 s each on 16 vCPUs (Intel Xeon).", "r²SCAN+rVV10 single point of a clean slab, with the search for lower states, in the DFT code (64 atoms): 767 s on 16 vCPUs (AMD EPYC).", "r²SCAN+rVV10 states of a free atom in the DFT code (1 atoms): 36 s on 8 vCPUs (AMD EPYC).", "r²SCAN+rVV10 single points for the adatom's vibrations in the DFT code, 2 runs (65 atoms): 646 to 855 s each on 16 vCPUs (Intel Xeon).", "PBEsol relaxation of a bulk metal in the DFT code (1 atoms): 8 s on 8 vCPUs (AMD EPYC).", "PBEsol relaxation of a clean slab, 2 runs (64 atoms): 30 to 420 s each on 16 vCPUs (AMD EPYC).", "PBEsol single point of a clean slab, with the search for lower states, in the DFT code (64 atoms): 391 s on 16 vCPUs (AMD EPYC).", "PBEsol states of a free atom in the DFT code (1 atoms): 6 s on 8 vCPUs (AMD EPYC).", "PBEsol points that settle a minimum, and its search for lower states, in the DFT code (65 atoms): 1,552 s on 16 vCPUs (Intel Xeon).", "PBEsol points that settle a saddle, and its search for lower states, in the DFT code (65 atoms): 425 s on 16 vCPUs (AMD EPYC).", "RPBE relaxation of a bulk metal in the DFT code (1 atoms): 9 s on 8 vCPUs (AMD EPYC).", "RPBE relaxation of a clean slab, 2 runs (64 atoms): 38 to 529 s each on 16 vCPUs (AMD EPYC).", "RPBE single point of a clean slab, with the search for lower states, in the DFT code (64 atoms): 413 s on 16 vCPUs (AMD EPYC).", "RPBE states of a free atom in the DFT code (1 atoms): 7 s on 8 vCPUs (AMD EPYC).", "RPBE points that settle a minimum, and its search for lower states, in the DFT code (65 atoms): 661 s on 16 vCPUs (AMD EPYC).", "RPBE points that settle a saddle, and its search for lower states, in the DFT code (65 atoms): 491 s on 16 vCPUs (AMD EPYC)."]}